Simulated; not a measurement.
{"formula": "K4HoAc3S8", "space_group": "R-3m", "property": "refractive index and optical absorption", "method": {"name": "r²SCAN+rVV10 by independent particles, moved to HSE06's gap, without excitons, local fields, phonons or spin–orbit coupling", "program": "our DFT code", "known_error": "We have no test with 4f electrons held in the core, and in our tests on 54 other crystals with direct gaps over 1.2 eV, it missed the refractive index measured below the gap by 3% on average."}, "notes": ["The 4f electrons of Ho are held in the core, so every transition from or to them is missing, and the real crystal can absorb light below these onsets.", "Spin–orbit coupling, which is left out, narrows the band gap by an estimated 0.08 eV, and may move the onsets by as much.", "The onsets share the error of HSE06's gap. In our tests on six semiconductors with 4f electrons in the core, HSE06's gap was narrower than the measured one, mostly an edge of absorption, by 0.35 eV on average and by up to 0.6.", "The remaining notes are on the crystal's structure and ground state.", "Ho is calculated as trivalent, with its 4f electrons held in the core, so their moment and levels are left out. Its PAW file is pslibrary's, regenerated with an added f projector that was set by agreement with VASP.", "The gap in r²SCAN+rVV10 is usually too narrow, but the 4f levels that are left out, above all Pr's and Tb's, can really lie inside a wide gap, and make the real one narrower still.", "The ground state's values with spin–orbit coupling are our DFT code's without it, plus the changes that VASP finds in r²SCAN, since our DFT code can't add it with our PAW files that hold 4f electrons in the core."], "values": {"refractive_index_at_long_wavelengths": 2.1, "electronic_permittivity": 4.4, "refractive_index_at_589_nm": 2.19, "refractive_index_at_589_nm_by_polarisation": {"across c": 2.22, "along c": 2.1}, "birefringence_at_long_wavelengths": 0.099, "birefringence_at_589_nm": 0.121, "abbe_number": 17, "onset_of_direct_absorption_at_1_per_μm_eV": 3.67, "onset_above_band_gap_eV": 0.2, "onset_of_direct_absorption_at_10_per_μm_eV": 3.97, "direct_absorption_at_589_nm_per_μm": 0, "efficiency_of_an_ideal_solar_cell_0.5_μm_thick_by_direct_absorption_percent": 0.7}, "structure": {"cell": {"a": 8.617, "c": 21.883}, "sites": [["K", "3a", 0, 0, 0], ["K", "9e", 0.5, 0, 0], ["Ho", "3b", 0, 0, 0.5], ["Ac", "9d", 0.5, 0, 0.5], ["S", "6c", 0, 0, 0.2407], ["S", "18h", 0.157, 0.843, 0.5704]], "relaxed_in": "r²SCAN+rVV10", "starting_structure": "a calculated one from the Alexandria database"}, "ground_state": {"method": "r²SCAN+rVV10", "program": "our DFT code", "energy_above_hull_meV_per_atom": 23, "magnetic_order_without_4f_moments": "none"}, "notes_on_the_results": {"notes": ["Every transition is moved up by 0.58 eV, which makes the least direct gap 3.47 eV, as in HSE06. That is also its band gap. The calculated cell is nearly 4 copies of a smaller one, whose bands it folds together, so the least direct gap here may be an indirect gap of that smaller cell.", "The transition across r²SCAN+rVV10's least direct gap, at Γ in this cell's folded zone, is weak: its Kane energy 2|p|²/m is 0.23 eV, as a mean over polarisations (0.34 across c and 0.00 along c). That is summed over the 2 transitions within about 0.03 eV of the lowest. The first transition at that point whose mean Kane energy is 1 eV or more lies 0.19 eV higher.", "Some polarisation reaches 1 per μm at 3.66 eV, and at 3.83 eV all of them do, a spread of 0.17 eV. By axis, it is first reached at 3.66 eV across c and 3.83 eV along c.", "Up to 10 eV, the mean ε₂, smoothed by 0.1 eV, has peaks of 4.3 at 4.9 eV and 7.5 at 7.2 eV."]}, "run_times": {"this_property": ["Our DFT code, HSE06 single point with band energies (16 atoms, 3×3×3 k-mesh, bands at 4 k-points): 4.2 min on 32 vCPUs (Intel Xeon).", "Our DFT code, r²SCAN+rVV10 single point with independent-particle optics, 2 runs (16 atoms, 50 k-points): 40 s (1 k-point for the optics, 76 empty bands) and 7.9 min (124 empty bands, k·p interpolation between the k-points) on 4 vCPUs (AMD EPYC).", "Together these used 2.8 vCPU-hours."]}}